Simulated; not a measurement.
{"formula": "HfPt3", "space_group": "Pm-3m", "property": "plasma frequency and Fermi velocity", "method": {"name": "r²SCAN", "program": "The DFT code and BoltzTraP2 26.3.1", "known_error": "In our tests on 28 metals, its plasma frequencies missed the measured ones by 13% in the median and were mostly too high, most of all in the magnets Fe and FeSn, at 1.7 and 2.6 times the measured."}, "notes": ["BoltzTraP2 interpolated the bands from 140 irreducible k-points. The sums over the Fermi surface are at 300 K, without spin–orbit coupling. The plasma frequency is Drude's, unscreened. All electrons are taken to have one mean free path λ, which isn't calculated. Correlations that make electrons heavier are left out."], "values": {"plasma_frequency_eV": 2.35, "rms_fermi_velocity_1e5_m_per_s": 8.3, "resistivity_times_mean_free_path_1e-16_ohm_m2": 80.3}, "structure": {"cell": {"a": 4.007}, "sites": [["Hf", "1a", 0, 0, 0], ["Pt", "3c", 0, 0.5, 0.5]], "relaxed_in": "r²SCAN", "starting_structure": "a calculated one from the Open Quantum Materials Database"}, "ground_state": {"method": "r²SCAN", "program": "dft", "energy_above_hull_meV_per_atom": 0, "magnetic_order": "none"}, "notes_on_the_results": {"notes": ["On their own k-mesh, these sums have 0.049 states per eV and atom at the Fermi level."]}, "run_times": {"this_property": ["r²SCAN single point with band energies, 3 runs (4 atoms, 686 k-points): from 6 s (bands at 55 k-points) to 7 s (bands at 320 k-points) on 4 vCPUs (AMD EPYC), summing to 20 s.", "BoltzTraP2, band interpolation and Boltzmann transport, 2 runs (4 atoms, 3 bands): 5 s (55 irreducible k-points) and 8 s (140 irreducible k-points) on 4 vCPUs (AMD EPYC).", "Together these used 2.2 vCPU-minutes."]}}